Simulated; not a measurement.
{"formula": "Cu3(TeO3)2F2", "space_group": "C2/m", "property": "altermagnetism and spin splitting", "method": {"name": "r²SCAN+U+rVV10 (U = 3 eV on Cu)", "program": "dft", "known_error": "Its classing of a given order agreed with a second analysis for all 137 antiferromagnets in our tests, so it is as sure as the calculated order and structure."}, "notes": ["The values leave out spin–orbit coupling.", "The remaining notes are on the crystal's structure and ground state.", "In our tests on ten oxides and oxychlorides of divalent Cu, the gap in r²SCAN with a U missed measured ones by 0.4 eV on average, and was from 1.0 too narrow to 0.4 too wide.", "r²SCAN+U+rVV10 can choose the wrong magnetic order, or give one to a crystal that really has none."], "values": {"is_altermagnet": false, "largest_spin_moment_within_a_sphere_μB": 0.74}, "structure": {"cell": {"a": 9.214, "b": 6.243, "c": 6.698, "beta": 105.85}, "sites": [["Cu", "2a", 0, 0, 0], ["Cu", "4i", 0.4352, 0, 0.1973], ["Te", "4i", 0.1696, 0, 0.6792], ["O", "4i", 0.3604, 0, 0.8568], ["O", "8j", 0.0734, 0.1956, 0.823], ["F", "4i", 0.3089, 0, 0.3811]], "relaxed_in": "r²SCAN+U+rVV10 (U = 3 eV on Cu)", "starting_structure": "a calculated one from the Open Quantum Materials Database"}, "ground_state": {"method": "r²SCAN+U+rVV10", "program": "dft", "energy_above_hull_meV_per_atom": 75, "magnetic_order": "antiferromagnetic"}, "notes_on_the_results": {"notes": ["In the calculated order, spins are parallel out to 3.18 Å, and opposed in all of the Cu1–Cu2 pairs at 3.50 Å and in none at 3.86 Å. An element's sites are numbered as they come in the structure. The real crystal's pattern can be another.", "It isn't an altermagnet, since a translation takes one spin's atoms to the other's, which makes the two spins' bands the same at every k-point. None of the orders that were searched is one."]}}